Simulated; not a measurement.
{"formula": "C4H12N6O3", "space_group": "P-1", "property": "Bader charges", "method": {"name": "r²SCAN+rVV10, with Bader's analysis of the density", "program": "our DFT code", "known_error": "In our tests on over 100 crystals, our DFT code's and VASP's mean charges of an element differed by 0.01 e in the median, and by about 0.3 e at most, in perchlorates, where our DFT code's match a calculation with all the electrons."}, "notes": ["Sites are numbered by element in the order of the structure's list, and are given only where an element's atoms differ by 0.05 e or more.", "A Bader charge is not an oxidation state: in a salt it's usually smaller, and in an alloy it also counts how the atoms share the space.", "Our own script averages the atoms' charges, and gives any maximum of the density on a bond between two like atoms of a non-metal or metalloid to those atoms.", "The remaining notes are on the crystal's structure and ground state.", "In a crystal of molecules, the gap in r²SCAN+rVV10 was typically 35 to 45% narrower than by G₀W₀ in our tests."], "structure": {"cell": {"a": 6.997, "b": 7.465, "c": 8.686, "alpha": 77.51, "beta": 73.39, "gamma": 85.83}, "sites": [["C", "2i", 0.1167, 0.3915, 0.2809], ["C", "2i", 0.2544, 0.5573, 0.9943], ["C", "2i", 0.3185, 0.6645, 0.2194], ["C", "2i", 0.3367, 0.7546, 0.4565], ["H", "2i", -0.0393, 0.4237, 0.2836], ["H", "2i", 0.133, 0.3791, 0.4035], ["H", "2i", 0.1381, 0.6506, 0.9614], ["H", "2i", 0.1339, 0.9215, 0.3687], ["H", "2i", 0.158, 0.262, 0.2399], ["H", "2i", 0.2111, 0.9952, 0.519], ["H", "2i", 0.2368, 0.423, 0.9705], ["H", "2i", 0.3372, 0.8659, 0.0102], ["H", "2i", 0.3999, 0.6107, 0.9191], ["H", "2i", 0.4114, 0.8134, 0.6488], ["H", "2i", 0.4628, 0.9059, 0.1466], ["H", "2i", 0.5167, 0.6071, 0.5866], ["O", "2i", 0.1035, 0.1384, 0.6861], ["O", "2i", 0.1235, 0.1687, 0.924], ["O", "2i", 0.3262, 0.9833, 0.7927], ["N", "2i", 0.1818, 0.0983, 0.8024], ["N", "2i", 0.2295, 0.9105, 0.4383], ["N", "2i", 0.2441, 0.5359, 0.1669], ["N", "2i", 0.3456, 0.6248, 0.3699], ["N", "2i", 0.384, 0.8202, 0.1126], ["N", "2i", 0.4329, 0.7245, 0.5719]], "relaxed_in": "r²SCAN+rVV10", "starting_structure": "a measured one from the Crystallography Open Database"}, "values": {"mean_charges_e": {"C": 1.04, "H": 0.28, "O": -0.59, "N": -0.95}, "charges_of_unlike_sites_e": {"C1": 0.33, "C2": 0.31, "C3": 1.75, "C4": 1.78, "H1": 0.04, "H2": 0.09, "H3": 0.07, "H4": 0.48, "H5": 0.03, "H6": 0.49, "H7": 0.08, "H8": 0.5, "H9": 0.04, "H10": 0.49, "H11": 0.48, "H12": 0.51, "O1": -0.6, "O2": -0.53, "O3": -0.64, "N1": 0.9, "N2": -1.32, "N3": -1.28, "N4": -1.35, "N5": -1.32, "N6": -1.34}, "mean_basin_volumes_Å3": {"C": 6.7, "H": 4.5, "O": 15.8, "N": 13.5}}, "ground_state": {"method": "r²SCAN+rVV10", "program": "our DFT code", "energy_above_hull_meV_per_atom": 258, "magnetic_order": "none"}, "notes_on_the_results": {"notes": ["The remaining notes are on the crystal's structure and ground state.", "Its volume ends 6% smaller than in the measured structure from which it began. The calculation leaves out thermal and zero-point expansion."]}, "run_times": {"this_property": ["Our DFT code, r²SCAN+rVV10 single point with Bader charges (50 atoms, 100 k-points): 30 s on 16 vCPUs (AMD EPYC)."]}}